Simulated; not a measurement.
{"material": "amorphous SiO₂/largely crystalline HfO₂ with an oxide layer of Bi", "family": "dipole layers between amorphous silica and largely crystalline hafnia", "design": {"dopant": "Bi", "codopant": null, "share": 50}, "added_cations_1e14_per_cm2": {"Bi": 7.26}, "method": "Learned potentials made this structure. NEP89 quenched the two films, and PET-MAD relaxed them, and then, with every mass set to 25 u, melted the middle of the stack at 5000 K, held it at 3200 K for 4.5 ps, cooled it to 1400 K in 9 ps and then to 100 K, and relaxed it. r²SCAN at 500 eV (PAW, Γ point, dipole correction) then relaxed it for up to 12 steps, towards 0.12 eV/Å. Atoms tagged 0 stayed where the potentials put them, and those tagged 2 moved as one body. The undoped stacks' and crystalline oxides' values were calculated beforehand in the DFT code, with the same PAW files. A threshold shift is the vacuum step of a blank, which is the same stack with a layer of HfO₂, less this stack's.", "check_against_measurements": "This method missed its check: for six elements, differences between mean shifts were 0.32 V off, where 0.25 was allowed and predicting no change gives 0.44. That supports a large change's direction, and not its size. The other quantities are unchecked. No measured shift was compared for Bi.", "limits": "There is no silicon channel, gate metal or fixed charge, and the layer was put at the interface by hand. The potentials have no explicit long-range electrostatics. PET-MAD's energies favour large dipoles more than r²SCAN's do, so it probably exaggerates differences between layers. The slab's free faces can set its gap. The melt's height is fixed by an assumed volume for each oxide, which the added thickness mostly repeats.", "note": "This is one small glass. Its step scatters from glass to glass by 0.6 to 1.2 V, depending on the layer, so only the mean of many is a prediction. A state's shares are as the DFT code divides it among the atoms, and another division would give other shares.", "zero_of_the_shifts": "The blank only adds HfO₂ to HfO₂, which should shift nothing, yet its vacuum step lies 0.26 ± 0.05 V from that of the stack with no layer, for an unknown cause. So the zero of these shifts is unsure by about that much, and those from the blank were mostly more negative than the measured ones.", "threshold_shift_of_all_cells_V": {"mean": -0.673, "standard_error": 0.064, "cells": 128, "mean_from_the_stack_with_no_layer": -0.408}, "r2SCAN": {"vacuum_step_hafnia_less_silica_eV": -1.77, "slab_gap_eV": 3.435, "highest_filled_state_shares": {"O": 0.82, "Si": 0.01, "Hf": 0.02, "Bi": 0.16}, "lowest_empty_state_shares": {"O": 0.4, "Si": 0.0, "Hf": 0.06, "Bi": 0.54}, "threshold_shift_V": 0.48, "largest_force_left_eV_per_angstrom": 0.095, "dopants": {"Bi": {"effective_coordination_number": 3.57, "oxygen_bond_angstrom": 2.164, "share_of_its_oxygens_on_Si": 0.27, "share_of_its_oxygens_on_Hf": 0.69}}, "Si_O_Si_bridges": 44, "oxygens_on_one_Si": 8, "O_O_bonds": 0}, "structure_from_the_learned_potentials": {"cell_angstrom": [10.5, 10.5, 30.0], "elements": "O Si O Si O O O Si Si Si Si O O O O O O O Si O O O O O O O O Si Si O O O Si Si Si Si O O O O O Si O Si Si O O Si O O O Si Si Si O O Si O O O O O O O O O O Si Si O O Si O O O Hf Hf O O O O Hf Hf O O Hf O O O Hf Hf O Hf O O O O O O Hf Hf Hf O Hf Hf O O O O O O O O O Hf Hf Hf O O O O Hf Hf O O O Hf O O Hf O Hf Hf O Hf O O O O Hf O O O O Bi O O O Bi Bi O O Bi O O O O Bi O Bi Bi O Bi O", "tags": "00011100100010000111001100100010110000110000111000011111110011111011111012211122112222122111112111222211121111111112222122222211112121212212222211111111111111111111", "positions_angstrom": [[5.39, 8.342, 5.969], [2.246, 3.444, 6.053], [2.34, 6.485, 8.037], [3.595, 8.939, 11.02], [9.146, 5.274, 10.805], [3.553, 6.925, 14.623], [1.194, 2.421, 5.335], [0.856, 8.887, 6.551], [7.754, 4.738, 10.201], [4.861, 2.137, 6.667], [2.404, 6.354, 6.408], [0.125, 1.775, 7.66], [9.819, 9.25, 10.3], [1.341, 10.381, 6.114], [5.27, 7.155, 8.284], [6.27, 3.005, 6.679], [5.158, 4.375, 8.528], [3.172, 4.026, 10.054], [2.014, 1.138, 11.265], [5.536, 6.9, 12.849], [3.773, 2.955, 5.76], [7.704, 4.504, 8.563], [8.682, 10.337, 13.044], [5.806, 3.68, 12.928], [3.962, 6.274, 6.039], [1.108, 8.76, 8.149], [2.558, 8.174, 10.074], [6.443, 4.4, 7.532], [5.823, 9.786, 6.582], [7.312, 9.922, 5.994], [7.431, 10.273, 10.675], [1.628, 7.661, 5.813], [6.717, 4.226, 14.197], [6.302, 2.741, 11.701], [0.986, 2.712, 8.64], [5.941, 8.342, 9.14], [6.418, 5.698, 6.54], [5.719, 9.681, 8.211], [9.2, 0.836, 20.001], [7.499, 5.519, 13.588], [4.353, 1.982, 8.218], [0.433, 1.247, 6.157], [5.031, 0.62, 6.109], [8.786, 10.09, 6.546], [7.053, 6.556, 12.384], [5.101, 8.622, 10.499], [3.338, 8.148, 12.422], [1.553, 7.498, 9.05], [9.752, 8.802, 6.283], [9.444, 0.815, 5.694], [1.853, 4.984, 5.718], [2.656, 4.138, 11.599], [0.151, 5.107, 10.355], [3.974, 6.773, 13.066], [3.285, 0.049, 11.101], [0.552, 0.616, 17.067], [7.227, 10.392, 12.302], [5.129, 2.545, 10.614], [0.121, 3.906, 9.287], [8.699, 10.322, 8.162], [7.546, 8.168, 9.254], [6.742, 5.789, 10.919], [0.917, 5.662, 18.952], [0.495, 6.588, 9.816], [1.592, 1.742, 9.809], [2.088, 3.343, 7.652], [1.126, 4.695, 11.575], [8.414, 9.534, 9.582], [4.401, 3.2, 9.332], [7.567, 3.278, 10.872], [6.65, 1.397, 12.461], [5.295, 6.881, 6.682], [6.025, 5.483, 18.872], [7.838, 0.533, 24.661], [7.51, 9.283, 22.848], [2.005, 7.517, 18.992], [7.382, 0.304, 19.285], [8.248, 8.991, 20.104], [10.279, 0.538, 24.61], [4.982, 9.29, 22.651], [0.952, 0.444, 21.049], [2.439, 4.176, 19.063], [1.148, 4.033, 23.136], [2.587, 4.032, 24.663], [5.029, 7.538, 24.61], [8.984, 5.783, 24.236], [8.467, 6.045, 19.684], [7.838, 4.033, 24.665], [2.261, 2.283, 22.848], [7.512, 4.119, 19.244], [4.872, 5.668, 20.517], [10.232, 4.978, 16.012], [4.395, 3.222, 16.398], [6.121, 9.681, 13.301], [2.588, 0.532, 24.662], [7.837, 3.159, 14.65], [1.327, 2.44, 18.948], [5.816, 9.51, 18.954], [7.51, 2.284, 22.849], [3.733, 5.782, 24.237], [3.734, 9.282, 24.236], [6.398, 4.035, 23.138], [0.308, 8.835, 18.718], [3.516, 8.396, 16.069], [10.199, 5.597, 20.526], [2.26, 9.283, 22.848], [1.07, 4.062, 21.016], [6.212, 4.05, 21.008], [9.153, 3.711, 20.359], [0.952, 0.408, 12.18], [0.575, 7.52, 20.895], [3.429, 6.019, 19.162], [3.694, 3.929, 20.661], [3.156, 8.162, 20.504], [4.935, 2.284, 20.388], [1.147, 0.533, 23.137], [8.984, 2.284, 24.238], [10.279, 4.038, 24.607], [10.233, 2.29, 22.652], [3.687, 0.698, 20.091], [7.839, 7.533, 24.662], [1.148, 7.533, 23.134], [8.984, 9.283, 24.237], [2.588, 7.532, 24.66], [10.232, 9.292, 22.651], [10.232, 5.792, 22.651], [4.608, 9.454, 20.544], [8.199, 3.715, 17.508], [6.147, 0.541, 21.053], [10.132, 9.426, 20.545], [2.26, 5.782, 22.848], [0.07, 2.237, 20.511], [6.398, 7.533, 23.136], [1.94, 7.164, 16.792], [6.397, 0.533, 23.136], [2.607, 2.542, 12.09], [7.511, 5.782, 22.85], [10.279, 7.538, 24.607], [5.94, 7.488, 20.82], [3.733, 2.282, 24.238], [4.983, 2.289, 22.654], [5.028, 4.037, 24.609], [5.029, 0.535, 24.608], [4.982, 5.792, 22.653], [6.658, 10.23, 15.333], [8.078, 7.77, 12.275], [2.927, 2.566, 15.229], [3.406, 5.307, 12.479], [7.093, 7.547, 18.888], [10.035, 9.404, 16.826], [5.445, 8.759, 16.11], [8.206, 10.226, 17.506], [1.684, 5.445, 15.508], [5.163, 1.325, 15.666], [5.625, 4.407, 15.412], [2.794, 4.427, 17.008], [4.14, 2.847, 18.407], [10.073, 8.963, 12.328], [2.789, 10.023, 15.307], [2.532, 0.767, 17.855], [3.651, 0.996, 14.058], [3.027, 9.071, 17.994], [9.421, 3.073, 16.016], [6.603, 2.195, 19.142]]}, "structure_after_r2SCAN": {"cell_angstrom": [10.5, 10.5, 30.0], "elements": "O Si O Si O O O Si Si Si Si O O O O O O O Si O O O O O O O O Si Si O O O Si Si Si Si O O O O O Si O Si Si O O Si O O O Si Si Si O O Si O O O O O O O O O O Si Si O O Si O O O Hf Hf O O O O Hf Hf O O Hf O O O Hf Hf O Hf O O O O O O Hf Hf Hf O Hf Hf O O O O O O O O O Hf Hf Hf O O O O Hf Hf O O O Hf O O Hf O Hf Hf O Hf O O O O Hf O O O O Bi O O O Bi Bi O O Bi O O O O Bi O Bi Bi O Bi O", "tags": "00011100100010000111001100100010110000110000111000011111110011111011111012211122112222122111112111222211121111111112222122222211112121212212222211111111111111111111", "positions_angstrom": [[5.39, 8.342, 5.969], [2.246, 3.444, 6.053], [2.34, 6.485, 8.037], [3.597, 8.914, 11.016], [9.177, 5.195, 10.857], [3.637, 6.602, 14.472], [1.194, 2.421, 5.335], [0.856, 8.887, 6.551], [7.803, 4.664, 10.203], [4.861, 2.137, 6.667], [2.404, 6.354, 6.408], [0.125, 1.775, 7.66], [9.858, 9.212, 10.256], [1.341, 10.381, 6.114], [5.27, 7.155, 8.284], [6.27, 3.005, 6.679], [5.158, 4.375, 8.528], [3.102, 3.966, 9.964], [2.021, 1.141, 11.276], [5.612, 6.88, 12.77], [3.773, 2.955, 5.76], [7.704, 4.504, 8.563], [8.721, 10.37, 13.017], [6.016, 3.649, 12.951], [3.962, 6.274, 6.039], [1.108, 8.76, 8.149], [2.538, 8.172, 10.091], [6.443, 4.4, 7.532], [5.823, 9.786, 6.582], [7.312, 9.922, 5.994], [7.49, 10.258, 10.665], [1.628, 7.661, 5.813], [7.041, 4.106, 14.161], [6.322, 2.706, 11.68], [0.986, 2.712, 8.64], [5.941, 8.342, 9.14], [6.418, 5.698, 6.54], [5.719, 9.681, 8.211], [9.92, -0.024, 19.929], [7.595, 5.547, 13.642], [4.353, 1.982, 8.218], [0.433, 1.247, 6.157], [5.031, 0.62, 6.109], [8.786, 10.09, 6.546], [7.145, 6.516, 12.381], [5.105, 8.629, 10.495], [3.394, 8.091, 12.413], [1.553, 7.498, 9.05], [9.752, 8.802, 6.283], [9.444, 0.815, 5.694], [1.853, 4.984, 5.718], [2.671, 4.073, 11.528], [0.177, 5.095, 10.366], [4.056, 6.66, 12.921], [3.274, 0.016, 11.137], [1.18, -0.15, 17.078], [7.269, 10.362, 12.276], [5.098, 2.627, 10.642], [0.121, 3.906, 9.287], [8.699, 10.322, 8.162], [7.546, 8.157, 9.253], [6.81, 5.714, 10.94], [1.611, 4.831, 18.935], [0.492, 6.579, 9.814], [1.581, 1.718, 9.808], [2.088, 3.343, 7.652], [1.165, 4.685, 11.573], [8.443, 9.507, 9.56], [4.389, 3.203, 9.312], [7.597, 3.17, 10.815], [6.494, 1.282, 12.389], [5.295, 6.881, 6.682], [6.718, 4.651, 18.816], [8.566, -0.316, 24.616], [8.237, 8.434, 22.802], [2.692, 6.694, 18.996], [8.096, -0.538, 19.235], [8.938, 8.15, 20.072], [11.006, -0.311, 24.565], [5.709, 8.441, 22.606], [1.658, -0.408, 21.004], [3.143, 3.362, 19.115], [1.875, 3.184, 23.091], [3.315, 3.183, 24.618], [5.756, 6.689, 24.564], [9.711, 4.934, 24.191], [9.165, 5.2, 19.631], [8.565, 3.184, 24.62], [2.988, 1.434, 22.803], [8.218, 3.274, 19.126], [5.612, 4.825, 20.487], [10.887, 4.318, 15.868], [5.116, 2.568, 16.437], [6.255, 9.556, 13.311], [3.316, -0.317, 24.617], [8.306, 3.119, 14.312], [2.041, 1.623, 18.938], [6.517, 8.662, 18.887], [8.238, 1.436, 22.804], [4.46, 4.934, 24.192], [4.461, 8.433, 24.191], [7.125, 3.186, 23.092], [0.943, 7.968, 18.669], [4.069, 7.754, 16.08], [10.889, 4.748, 20.478], [2.988, 8.434, 22.803], [1.77, 3.22, 20.985], [6.975, 3.208, 20.948], [9.887, 2.856, 20.183], [0.91, 0.405, 12.142], [1.294, 6.68, 20.85], [4.116, 5.202, 19.223], [4.431, 3.094, 20.692], [3.875, 7.369, 20.469], [5.667, 1.459, 20.347], [1.874, -0.316, 23.092], [9.711, 1.435, 24.193], [11.006, 3.19, 24.562], [10.96, 1.442, 22.607], [4.432, -0.112, 20.08], [8.566, 6.684, 24.617], [1.875, 6.685, 23.089], [9.711, 8.434, 24.192], [3.315, 6.683, 24.615], [10.959, 8.444, 22.606], [10.959, 4.943, 22.606], [5.329, 8.641, 20.5], [8.728, 2.988, 17.284], [6.9, -0.298, 21.003], [10.823, 8.584, 20.507], [2.988, 4.933, 22.803], [0.776, 1.382, 20.462], [7.125, 6.684, 23.091], [2.677, 6.343, 16.856], [7.124, -0.316, 23.091], [2.617, 2.512, 12.078], [8.238, 4.934, 22.805], [11.006, 6.69, 24.562], [6.672, 6.646, 20.772], [4.46, 1.434, 24.193], [5.71, 1.44, 22.609], [5.755, 3.188, 24.564], [5.756, -0.314, 24.563], [5.709, 4.943, 22.608], [7.212, 9.491, 15.286], [8.154, 7.748, 12.294], [3.681, 2.037, 15.194], [3.544, 5.226, 12.28], [7.807, 6.708, 18.827], [10.723, 8.609, 16.787], [6.005, 7.968, 15.983], [8.868, 9.383, 17.424], [2.422, 4.645, 15.525], [5.852, 0.676, 15.644], [6.122, 4.015, 15.515], [3.465, 3.645, 17.092], [4.875, 2.077, 18.422], [10.166, 9.029, 12.277], [3.466, 9.491, 15.428], [3.183, 0.029, 17.774], [4.278, 0.398, 14.02], [3.616, 8.36, 18.004], [9.832, 2.562, 15.614], [7.345, 1.352, 19.074]]}, "run_times": ["melt and quench of 2 cells with the learned potential PET-MAD, 64 runs (164 atoms): 2,056 to 6,137 s each on 4 vCPUs (AMD EPYC, Intel Xeon).", "r²SCAN relaxation, 128 runs (164 atoms): 102 to 1,683 s each on 16 vCPUs (AMD EPYC, Intel Xeon).", "HSE06 single point, 4 runs (164 atoms): 392 to 1,036 s each on 16 vCPUs (AMD EPYC, Intel Xeon)."]}